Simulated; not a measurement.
{"formula": "Pd5Pt3", "space_group": "I-4m2", "property": "electric field gradients and quadrupole couplings", "method": {"name": "r²SCAN", "program": "our DFT code", "known_error": "These runs use our DFT code's usual PAW data, as the ground state did."}, "notes": ["The gradients are for atoms at rest. Vzz is the tensor's principal value of largest size. A coupling is the size of eQVzz/h, for the isotope's tabulated quadrupole moment Q (Stone, IAEA, INDC(NDS)-0833, 2021). A site's number counts its element's sites in the structure's order.", "Spin–orbit coupling is left out, which can move the gradients at and beside Pt. In our tests it moved some heavy elements' by next to nothing, and Bi's in Bi₂Se₃ by over half.", "The gradients are those of the magnetic state, whose order, uneven filling of the orbitals or slight distortion can give a site a gradient or an asymmetry that the structure's symmetry forbids. Where it makes a site's atoms differ, the largest is given. An NQR line leaves out the hyperfine field of that order, which would split it.", "The remaining notes are on the crystal's structure and ground state.", "The magnetic orders were compared without spin–orbit coupling, which is strong on Pt, and can change which is lowest."], "caution": "Some of these results are doubtful; see the notes after them.", "structure": {"cell": {"a": 3.925, "c": 15.618}, "sites": [["Pd", "2a", 0, 0, 0], ["Pd", "4e", 0, 0, 0.2508], ["Pd", "4f", 0, 0.5, 0.1244], ["Pt", "2b", 0, 0, 0.5], ["Pt", "4f", 0, 0.5, 0.6255]], "relaxed_in": "r²SCAN", "starting_structure": "a calculated one from the Alexandria database"}, "values": {"sites": {"Pd1": {"Vzz_1e21_V_per_m2": -0.48, "asymmetry": 0.0, "isotope": "105Pd", "quadrupole_coupling_size_MHz": 7.61, "highest_NQR_line_MHz": 2.28}, "Pd2": {"Vzz_1e21_V_per_m2": -1.67, "asymmetry": 0.27, "isotope": "105Pd", "quadrupole_coupling_size_MHz": 26.6, "highest_NQR_line_MHz": 7.88}, "Pd3": {"Vzz_1e21_V_per_m2": 1.13, "asymmetry": 0.83, "isotope": "105Pd", "quadrupole_coupling_size_MHz": 18.1, "highest_NQR_line_MHz": 4.91}, "Pt1": {"Vzz_1e21_V_per_m2": 1.59, "asymmetry": 0.0, "Vzz_axis": "along c"}, "Pt2": {"Vzz_1e21_V_per_m2": -1.11, "asymmetry": 0.33, "Vzz_axis": "at right angles to c"}}}, "ground_state": {"method": "r²SCAN", "program": "our DFT code", "energy_above_hull_meV_per_atom": 10, "magnetic_order": "ferromagnetic", "kind_of_order_is_decided_in_this_method": false}, "notes_on_the_results": {"notes": ["By Löwdin's projections in our DFT code, Pt1's d orbitals hold 8.94 electrons, and dxy + dx²−y² − (dxz + dyz)/2 − dz² is +0.05, with z along the axis of Vzz; Pt2's d orbitals hold 8.96 electrons, and dxy + dx²−y² − (dxz + dyz)/2 − dz² is −0.05, with z along the axis of Vzz. These counts move charge from anions to cations, so they compare only between sites with like neighbours, and to about 0.03 electron. A positive imbalance makes Vzz more positive, but uneven p orbitals, which aren't counted, often outweigh it.", "The gradient at Pd1, Pd2, Pd3, Pt1 and Pt2 is what is left of large parts that cancel. In our repeats of gradients over 0.3 × 10²¹ V/m² that passed our other checks, our DFT code's and VASP's sizes differed by over a quarter at 3 of 36 sites of Pd.", "At Pd1, Pd2 and Pd3, a coarser mesh of k-points may change the gradient by up to a quarter, or by 0.04 × 10²¹ V/m² where it is small.", "We haven't compared a gradient at Pt1 and Pt2 with measurement, so the known error doesn't cover it.", "Where the asymmetry is near 1, Vzz's sign and axis say little.", "The remaining notes are on the crystal's structure and ground state.", "The crystal lies 10 meV per atom above another structure of this formula, one from Alexandria in space group R-3m.", "The magnetic order is undecided, since the lowest states are too close to rank with confidence. DFT often gives a metal weak moments that the real one lacks, so this one's may not be real.", "Spin–orbit coupling takes the ground state's largest spin moment from 0.38 to 0.18 μB."]}, "run_times": {"this_property": ["Our DFT code, r²SCAN single point with electric field gradients (8 atoms, 3,456 k-points, spin-polarised): 3.1 min on 16 vCPUs (Intel Xeon).", "Our DFT code, r²SCAN single point with electric field gradients on a coarser k-mesh as a check (8 atoms, 1,600 k-points, spin-polarised): 2.3 min on 4 vCPUs (Intel Xeon).", "Our DFT code, r²SCAN single point (8 atoms, 800 k-points, spin-polarised): 2.4 min on 4 vCPUs (AMD EPYC).", "Together these used 69 vCPU-minutes."]}}